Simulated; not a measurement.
{"formula": "MgV2O2F6", "space_group": "P1", "property": "band gap", "method": {"name": "HSE06, without phonons or spin–orbit coupling", "program": "dft", "known_error": "In our tests on seven magnetic oxides of Ti or V, HSE06's gap was 0.9 to 2.2 eV wider than the measured one."}, "notes": ["Excitations within a partly filled d shell can absorb light far below this gap.", "Coordinates of k are in the reciprocal axes of the conventional cell.", "The remaining notes are on the crystal's structure and ground state.", "r²SCAN+U can choose the wrong magnetic order, or give one to a crystal that really has none.", "A U can give moments to a compound with one d electron that really has none, as it does the metal SrVO₃, and VO₂, whose ions really pair."], "caution": "The crystal's structure or ground state is in some doubt; see the notes after the results.", "values": {"band_gap_eV": 3.13, "gap_type": "direct", "valence_top_at": "zone-boundary point k = (0, 0.5, 0)", "conduction_bottom_at": "zone-boundary point k = (0, 0.5, 0)", "least_direct_gap_eV": 3.13, "sizes_of_the_largest_moments_within_atomic_spheres_μB": {"V": 0.76, "O": 0.1}}, "structure": {"cell": {"a": 5.144, "b": 5.974, "c": 5.42, "alpha": 83, "beta": 102.75, "gamma": 96.18}, "sites": [["Mg", "1a", 0, 0, 0], ["V", "1a", 0.4757, 0.2135, 0.5663], ["V", "1a", 0.9593, 0.5205, 0.2476], ["O", "1a", 0.2358, 0.4653, 0.4477], ["O", "1a", 0.715, 0.3664, 0.4491], ["F", "1a", 0.0847, 0.691, 0.9728], ["F", "1a", 0.2774, 0.1528, 0.8234], ["F", "1a", 0.2806, 1.0461, 0.3174], ["F", "1a", 0.6817, 0.9726, 0.7245], ["F", "1a", 0.8507, 0.289, 0.03], ["F", "1a", 0.8203, 0.7934, 0.2534]], "relaxed_in": "r²SCAN+U (U = 1 eV on V)", "starting_structure": "a calculated one from the Materials Project"}, "ground_state": {"method": "r²SCAN+U", "program": "dft", "energy_above_hull_meV_per_atom": 102, "band_gap_eV": 1.51, "magnetic_order": "ferromagnetic", "kind_of_order_is_decided_in_this_method": false}, "notes_on_the_results": {"notes": ["Both edges belong to the majority spin.", "The valence bands are as high at a point near k = (0.03, −0.4, 0.17), to within 0.01 eV.", "The remaining notes are on the crystal's structure and ground state.", "The crystal's relaxation moved far from the starting structure.", "Another structure of this formula, one from the Materials Project in space group P1 too but with its atoms arranged differently, lies 39 meV per atom below the crystal.", "The magnetic order is undecided, since the lowest states are too close to rank with confidence."]}, "run_times": {"this_property": ["HSE06 single point with band energies (11 atoms, 48 k-points, bands at 5 k-points, spin-polarised): 51 s on 16 vCPUs (Intel Xeon)."]}}